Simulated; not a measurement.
{"formula": "Bi2ScRhO6", "space_group": "P2_1/c", "property": "electric field gradients and quadrupole couplings", "method": {"name": "r²SCAN", "program": "dft", "known_error": "In our tests on 74 crystals, 83 quadrupole couplings of various elements lay typically 10% from the measured ones, and within 25% four times in five, though small ones can be far off."}, "notes": ["The gradients are for atoms at rest. Vzz is the tensor's principal value of largest size. A coupling is the size of eQVzz/h, for the isotope's tabulated quadrupole moment Q (Stone, IAEA, INDC(NDS)-0833, 2021, and for Bi arXiv:2503.19488). A site's number counts its element's sites in the structure's order. The gradients are calculated with harder PAW data than usual, which can change the gradients at elements other than Bi by about a tenth.", "Spin–orbit coupling is left out, which can move the gradients at and beside Bi. In our tests it moved some heavy elements' by next to nothing, and Bi's in Bi₂Se₃ by over half.", "The remaining notes are on the crystal's structure and ground state.", "In our tests on compounds of Rh, Ir, Pd, Pt or Au with oxygen or a halogen, the gap in r²SCAN was typically 30 to 50% narrower than HSE06's, which may itself be too wide.", "With spin–orbit coupling a gap in r²SCAN is usually too narrow, so it needn't be nearer the real one than the gap without."], "caution": "Some of these results are doubtful; see the notes after them.", "structure": {"cell": {"a": 5.473, "b": 5.806, "c": 9.546, "beta": 124.01}, "sites": [["Bi", "4e", 0.2578, 0.0514, 0.7464], ["Sc", "2a", 0, 0, 0], ["Rh", "2d", 0.5, 0, 0.5], ["O", "4e", 0.1436, 0.0325, 0.2549], ["O", "4e", 0.2288, 0.6881, 0.0447], ["O", "4e", 0.3661, 0.1963, 0.0508]], "relaxed_in": "r²SCAN", "starting_structure": "a calculated one from the Alexandria database"}, "values": {"sites": {"Bi": {"Vzz_1e21_V_per_m2": -12.5, "asymmetry": 0.58, "Vzz_axis": "at 28° to its shortest bond (to O)", "isotope": "209Bi", "quadrupole_coupling_size_MHz": 127, "highest_NQR_line_MHz": 20.6}, "Sc": {"Vzz_1e21_V_per_m2": 0.97, "asymmetry": 0.93, "isotope": "45Sc", "quadrupole_coupling_size_MHz": 5.14, "highest_NQR_line_MHz": 0.998}, "Rh": {"Vzz_1e21_V_per_m2": 1.37, "asymmetry": 0.44}, "O1": {"Vzz_1e21_V_per_m2": 5.48, "asymmetry": 0.93, "isotope": "17O", "quadrupole_coupling_size_MHz": 3.39, "highest_NQR_line_MHz": 0.908}, "O2": {"Vzz_1e21_V_per_m2": 5.07, "asymmetry": 0.35, "isotope": "17O", "quadrupole_coupling_size_MHz": 3.14, "highest_NQR_line_MHz": 0.919}, "O3": {"Vzz_1e21_V_per_m2": 5.85, "asymmetry": 0.06, "isotope": "17O", "quadrupole_coupling_size_MHz": 3.62, "highest_NQR_line_MHz": 1.09}}}, "ground_state": {"method": "r²SCAN", "program": "dft", "energy_above_hull_meV_per_atom": 35, "magnetic_order": "none"}, "notes_on_the_results": {"notes": ["By Löwdin's projections, Bi's p orbital along the axis of Vzz holds 0.54 electrons, and the two across it 0.53 each on average. These counts move charge from anions to cations, so they compare only between sites with like neighbours, and to about 0.03 electron. In our tests an imbalance of under 0.2 electron followed the gradient poorly.", "Where the asymmetry is near 1, Vzz's sign and axis say little."]}, "run_times": {"this_property": ["r²SCAN single point with electric field gradients (20 atoms, 160 k-points, 800 eV cutoff): 21 s on 16 vCPUs (AMD EPYC).", "r²SCAN single point (20 atoms, 160 k-points): 15 s on 16 vCPUs (AMD EPYC).", "Together these used 9.6 vCPU-minutes."]}}